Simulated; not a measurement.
{"formula": "Pb3Po2Br2", "space_group": "C2/m", "property": "orbital make-up of the electronic states", "method": {"name": "r²SCAN+rVV10, with Löwdin's projections of the states", "program": "our DFT code", "known_error": "In our tests on 61 crystals, our DFT code and VASP agreed within 0.05 eV on a centre and 1 point on a share nine times in ten, but another choice of orbitals often changes a share by 10 to 60% of itself, and typically moves a centre by 0.1 eV, or by 0.3 for an early metal's d and 0.7 for a metal's p."}, "notes": ["Our DFT code projects the states on free atoms' orbitals, made orthogonal by Löwdin's method, and our own script averages over energy, so counts and shares are approximate.", "A shell's centre is the mean energy of the middle 80% of its filled states, over all its element's atoms, and its marks are the means around their 10% and 90% points. Its count includes its share of the bonds, so a formally empty shell has one too.", "Energies are from the valence-band top, and states are counted down to −17 eV. A shell may have gaps between its marks, so its centre is a mean and needn't be a level. Weight in a distant band can pull a mark far out, and the centre too.", "The shares of the highest filled and the lowest empty state are means over any states that are degenerate with them. Those within 0.3 eV can differ, since a flatter band nearby can outweigh that state.", "The rest of the states lies in shells that aren't named, such as most elements' outer s, or in no orbital, as between the atoms.", "These states are calculated without spin–orbit coupling, which would split Br 4p, Pb 6p and Po 6p, and could mix or swap the make-up of the band edges.", "The remaining notes are on the crystal's structure and ground state.", "Nearly all the compounds of Po from which the hull is built are copies of like elements' compounds, so a missing competing phase is likelier than usual.", "Without spin–orbit coupling, the gap in r²SCAN+rVV10 of a compound of Pb, Bi or Po can be far wider than the real one, as it is in PbTe and Bi₂Te₃.", "With spin–orbit coupling a gap in r²SCAN+rVV10 is usually too narrow, so it needn't be nearer the real one than the gap without."], "values": {"filled_shells": {"Pb 6s": {"electrons_per_atom": 2.0, "centre_eV": -7.87, "lower_mark_eV": -9.1, "upper_mark_eV": -2.5}, "Pb 6p": {"electrons_per_atom": 1.7, "centre_eV": null, "lower_mark_eV": null, "upper_mark_eV": -1.1}, "Po 6p": {"electrons_per_atom": 4.3, "centre_eV": -1.83, "lower_mark_eV": -5.1, "upper_mark_eV": -0.7}, "Br 4p": {"electrons_per_atom": 5.4, "centre_eV": -3.2, "lower_mark_eV": -4.5, "upper_mark_eV": -1.7}}, "shares_within_0.3_eV_of_the_valence_band_top_percent": {"Po 6p": 70, "Pb 6s": 15, "Pb 6p": 10, "Br 4p": 3, "the rest": 2}, "shares_within_0.3_eV_of_the_conduction_band_bottom_percent": {"Pb 6p": 75, "Po 6p": 7, "Br 4p": 2, "the rest": 15}, "shares_of_the_highest_filled_state_percent": {"Po 6p": 76, "Pb 6s": 17, "Br 4p": 3, "Pb 6p": 3, "the rest": 2}, "shares_of_the_lowest_empty_state_percent": {"Pb 6p": 79, "Po 6p": 4, "Br 4p": 1, "the rest": 16}}, "structure": {"cell": {"a": 15.042, "b": 4.621, "c": 7.555, "beta": 101.52}, "sites": [["Pb", "2a", 0, 0, 0], ["Pb", "4i", 0.2599, 0, 0.7729], ["Po", "4i", 0.3831, 0, 0.1674], ["Br", "4i", 0.126, 0, 0.3649]], "relaxed_in": "r²SCAN+rVV10", "starting_structure": "a guess, made by putting other elements into another crystal's structure, with its cell estimated from like compounds, by learned potentials and a fit to DFT's volumes"}, "ground_state": {"method": "r²SCAN+rVV10", "program": "our DFT code", "energy_above_hull_meV_per_atom": 47, "magnetic_order": "none"}, "notes_on_the_results": {"notes": ["Part of Pb 6p lies far down, among the s bands, which pull its lower mark down to −10.9 eV, and can pull its centre too, which comes out at −3.37 eV, so neither is given as a value."]}, "run_times": {"this_property": ["Our DFT code, r²SCAN+rVV10 single point with density of states (7 atoms, 196 k-points, 1,352-point k-mesh for the density of states): 77 s on 16 vCPUs (Intel Xeon)."]}}